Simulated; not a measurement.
{"formula": "KZrVF7", "space_group": "Pnna", "property": "relaxed structure and formation energy", "method": {"name": "r²SCAN+U (U = 1 eV on V)", "program": "dft", "known_error": "On oxides and halides with a U in our tests, it missed measured formation enthalpies by 0.03 eV per atom and volumes by 1% on average. Its competing phases and elements may have used any of our builds. Put on one zero, their energies agreed within 0.13 meV per atom in nine of ten, but about one magnetic run in fifty ended in another state."}, "notes": ["A learned potential took the relaxation's first steps, and DFT finished it. No distortion of lower symmetry was looked for, except any that an order of spins or orbitals brings, so the crystal may be unstable against one.", "The hull is built from a list of measured and predicted phases of these elements, in the same method. Most of those were relaxed by a learned potential and then loosely by DFT, which in a few left the potential's cell as it was.", "The energies of the metals with a U, and of O₂, F₂ and Cl₂, each have a shift that is fitted to measured formation enthalpies.", "In our tests on fluorides of Cr and Co, the method favoured the metal's higher valence by about 0.2 eV per metal atom, which bears on the energy above the hull.", "A label such as F1 counts that element's sites, in the structure's order.", "Our list of phases has no other structure of this formula, so none was compared.", "In our tests on five chlorides and bromides, the gap in r²SCAN with a U was up to 1.5 eV too narrow. We have tested no fluoride, whose gap may be several eV too narrow.", "r²SCAN+U can choose the wrong magnetic order, or give one to a crystal that really has none."], "caution": "Some of these results are doubtful; see the notes after them.", "structure": {"cell": {"a": 11.156, "b": 7.847, "c": 6.413}, "sites": [["K", "4c", 0.25, 0, 0.2291], ["Zr", "4d", 0.594, 0.25, 0.25], ["V", "4d", 0.9028, 0.25, 0.25], ["F", "4d", 0.4149, 0.25, 0.25], ["F", "8e", 0.0444, 0.1846, 0.446], ["F", "8e", 0.1042, 0.0035, 0.8478], ["F", "8e", 0.251, 0.2049, 0.5689]], "relaxed_in": "r²SCAN+U (U = 1 eV on V)", "before_relaxation": {"source": "a measured one from the Crystallography Open Database", "space_group": "Pnna", "cell": {"a": 11.098, "b": 7.88, "c": 6.48}, "sites": [["K", "4c", 0.25, 0, 0.2333], ["Zr", "4d", 0.5928, 0.25, 0.25], ["V", "4d", 0.9052, 0.25, 0.25], ["F", "4d", 0.4171, 0.25, 0.25], ["F", "8e", 0.0444, 0.195, 0.4484], ["F", "8e", 0.1061, 0.0035, 0.8316], ["F", "8e", 0.2498, 0.2091, 0.5717]]}}, "values": {"formation_energy_eV_per_atom": -3.593, "energy_above_hull_meV_per_atom": 7, "band_gap_eV": 2.34, "gap_is_direct": true, "least_direct_gap_eV": 2.34, "density_g_per_cm3": 3.72, "volume_Å3_per_atom": 14.04, "magnetic_order": "ferromagnetic", "kind_of_order_is_decided_in_this_method": false, "net_moment_μB_per_formula_unit": 3.0, "dimensions_of_bonding": 3, "is_polar": false, "nearest_neighbours_Å": {"Zr–F": 2.0, "V–F": 2.08, "K–F": 2.69}, "neighbours": {"K": "10 F at 2.69 to 3.05 Å [2 more F at 3.56 Å]", "Zr": "7 F at 2.00 to 2.13 Å [ZrF₇ pentagonal bipyramid]", "V": "6 F (4 at 2.08 and 2 at 2.09 Å) [VF₆ octahedron, angles 71 to 104°]", "F1": "1 Zr at 2.00 Å and 2 K at 2.69 Å", "F2 and F3": "1 V at 2.08 to 2.09 Å, 1 Zr at 2.04 to 2.09 Å (V–F–Zr 135 to 144°) and 1 K at 2.94 to 3.05 Å", "F4": "1 V at 2.08 Å, 1 Zr at 2.13 Å (V–F–Zr 110°) and 2 K at 2.71 and 3.00 Å"}, "shortest_distances_of_other_pairs_Å": {"Zr–V": 3.44, "K–K": 3.93}, "lowest_mixture_of_other_formulas": [{"formula": "KZrF5", "space_group": "P-1", "share_of_atoms": 0.7, "formation_energy_eV_per_atom": -3.859, "structure_is_from": "the Materials Project"}, {"formula": "VF2", "space_group": "P4_2/mnm", "share_of_atoms": 0.3, "formation_energy_eV_per_atom": -2.998, "structure_is_from": "the Materials Project"}], "energy_above_that_mixture_meV_per_atom": 7}, "measured": ["Measured at an unlisted temperature: a = 11.098 Å, b = 7.880 Å and c = 6.480 Å (Schmidt et al., Zeitschrift für anorganische und allgemeine Chemie 627, 2344, 2001; COD 1532193). The relaxed volume is 0.9% smaller. In the measured cell, the relaxed fractional coordinates put every atom within 0.11 Å of its measured place.", "Measured: volume 14.17 Å³/atom (diffraction)."], "notes_on_the_results": {"notes": ["The lowest orders that were compared lie within 1 meV per magnetic atom of each other, so in this method the crystal would order only below about 10 K, if at all, unless other pairs of spins couple more strongly.", "Through its 7 F, Zr shares an edge with 1 V, and corners with 4 V. Through its 6 F, V shares an edge with 1 Zr, and corners with 4 Zr. That count leaves out K.", "The formation energy is relative to bcc K, ω-Zr (not its usual form), V's fitted energy and F₂'s fitted energy.", "The relaxed crystal is itself among the listed phases, one from the Materials Project, and the Materials Project or the COD lists a sample in its space group.", "The magnetic order is undecided, since the lowest states are too close to rank with confidence.", "Occupations of the d shells' natural orbitals, out of 1 for each spin, with U = 1 eV on V: V, majority 0.99 × 3, 0.11, 0.10 and minority 0.09 × 2, 0.03 × 3.", "The band gap is direct, at Γ. Both edges of the gap belong to the majority spin."]}, "run_times": {"relaxation_and_ground_state": ["The learned potential PET-OMat, first guess at the structure, which DFT may not use (40 atoms): 12 s on 4 vCPUs (AMD EPYC).", "r²SCAN+U single point, 15 runs (spin-polarised): from 10 s (40 atoms, 18 k-points, light settings) to 36 s (80 atoms, 8 k-points, light settings) on 16 vCPUs (AMD EPYC), summing to 5.9 min.", "r²SCAN+U single point, 2 runs (40 atoms, light settings): 22 s (18 k-points) and 39 s (16 k-points, spin-polarised) on 4 vCPUs (AMD EPYC).", "r²SCAN+U relaxation (40 atoms, 18 k-points, spin-polarised, 6 steps): 28 s on 16 vCPUs (AMD EPYC).", "r²SCAN+U single point with band energies, 2 runs (40 atoms, 72 k-points, spin-polarised): 36 s (bands at 11 k-points) and 66 s (bands at 43 k-points) on 16 vCPUs (AMD EPYC).", "Together these used 2.2 vCPU-hours."]}}